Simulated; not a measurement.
{"material": "amorphous Lu₀.₉Ti₀.₁O₁.₅₅ on GaN", "family": "amorphous insulators on GaN and silicon carbide", "design": {"channel": "GaN", "host": "Lu", "guest": "Ti", "share": 0.1, "nitrogen": 0}, "what": "one periodic stack of amorphous Lu₀.₉Ti₀.₁O₁.₅₅ and GaN(0001), with two interfaces", "formula": "Ga120Lu36Ti4H18N120O71", "method": "Quenched from the melt with the learned potential PET-MAD, and partly relaxed in r²SCAN with the channel's inner planes held. The barriers use this stack's line-up, HSE06 edges for the channel, and dielectric-dependent PBE0 edges for the vibrating glass. The channel is two mirrored halves, whose backs are capped with hydrogen and face each other across a gap.", "check_against_measurements": {"summary": "Barriers for holes were compared with 18 photoemission values from three groups, mostly of simple oxides on GaN. A change of insulator within one group's values was 0.63 eV off, against 1.03 eV for predicting no change, but among the metal oxides alone it was hardly better than predicting no change. Barriers for electrons failed the same check (1.6 eV off, no better than no change), and oxynitrides, the interface's own dipole and the other properties are unchecked.", "properties": {"barrier for holes": {"bar": "missed, with an error in a change of 0.63 eV, where 0.5 was allowed and predicting no change gives 1.03", "least_change_taken_as_resolved": "0.65 eV"}}, "failed": {"barrier for electrons": "an error in a change of 1.63 eV, against a bar of 0.50 and 1.60 for predicting no change"}}, "known_limit": "Against 12 measured cases on GaN and SiC, ten of this method's conduction edges were within about 0.8 eV, as often high as low. MgO's was about 3 eV too low, and that of an oxide of Al and Ti 1.5 eV too high. So a change in the barrier for electrons between insulators was no better than predicting none.", "caveats": ["By our own rule, a cell is partly crystallised if its cations' strongest Bragg peak is over half a perfect crystal's. Glassy ones have 0.15 to 0.4 of it, and some lie between.", "The hybrid's gaps of these glasses can miss those of real films by about 2 eV either way. Silica's is 9.9 eV against a measured 8.9 (Afanas'ev and Stesmans, 2000), and MgO's barriers on GaN are 2.3 eV for holes and 0.1 for electrons, against a measured 1.2 and 2.8 (Supardan and colleagues, 2019)."], "quench_ps": 13.8, "partly_crystallised": false, "strongest_bragg_peak_of_the_cations": 0.248, "barriers_ev": {"electrons": 1.573, "holes": 0.939}, "r2scan_gap_at_one_k_point_ev": 2.362, "largest_force_left_ev_angstrom": 0.103, "structure_from_learned_potential": {"lattice_angstrom": [[9.567, 5.524, 0.0], [-9.567, 5.524, 0.0], [0.0, 0.0, 45.018]], "sites_fractional": [["Ga", 0.9898, 0.4879, 0.6264], ["Ga", 0.1731, 0.8362, 0.6251], ["Ga", 0.999, 0.9969, 0.6155], ["Ga", 0.1681, 0.3334, 0.6249], ["Ga", 0.3307, 0.6631, 0.6158], ["Ga", 0.3324, 0.1666, 0.6233], ["Ga", 0.5026, 0.4987, 0.6231], ["Ga", 0.6655, 0.824, 0.623], ["Ga", 0.5065, 0.9952, 0.6231], ["Ga", 0.6577, 0.3224, 0.6234], ["Ga", 0.8305, 0.6605, 0.6222], ["Ga", 0.8343, 0.1665, 0.625], ["N", 0.1602, 0.6605, 0.6105], ["N", 0.3383, 0.0001, 0.6097], ["N", 0.1652, 0.1659, 0.6086], ["N", 0.3339, 0.4974, 0.6087], ["N", 0.5006, 0.8271, 0.6078], ["N", 0.4962, 0.3311, 0.6082], ["N", 0.6673, 0.6625, 0.6076], ["N", 0.8311, 0.9972, 0.6093], ["N", 0.6696, 0.1615, 0.6083], ["N", 0.8285, 0.4916, 0.6094], ["N", 0.0024, 0.8304, 0.6091], ["N", 0.0009, 0.331, 0.61], ["Ga", 0.1635, 0.6654, 0.5656], ["Ga", 0.3344, 0.0004, 0.5661], ["Ga", 0.1685, 0.1685, 0.5648], ["Ga", 0.3337, 0.4981, 0.5649], ["Ga", 0.5014, 0.8343, 0.5644], ["Ga", 0.5002, 0.3332, 0.5654], ["Ga", 0.6665, 0.6659, 0.565], ["Ga", 0.8314, 0.0004, 0.5651], ["Ga", 0.6674, 0.1666, 0.5655], ["Ga", 0.8325, 0.4979, 0.566], ["Ga", 0.0003, 0.8312, 0.5649], ["Ga", 0.9999, 0.3333, 0.5664], ["N", 0.0, 0.5, 0.5513], ["N", 0.1667, 0.8333, 0.5513], ["N", 0.0, 0.0, 0.5513], ["N", 0.1667, 0.3333, 0.5513], ["N", 0.3333, 0.6667, 0.5513], ["N", 0.3333, 0.1667, 0.5513], ["N", 0.5, 0.5, 0.5513], ["N", 0.6667, 0.8333, 0.5513], ["N", 0.5, 0.0, 0.5513], ["N", 0.6667, 0.3333, 0.5513], ["N", 0.8333, 0.6667, 0.5513], ["N", 0.8333, 0.1667, 0.5513], ["Ga", 0.0, 0.5, 0.5079], ["Ga", 0.1667, 0.8333, 0.5079], ["Ga", 0.0, 0.0, 0.5079], ["Ga", 0.1667, 0.3333, 0.5079], ["Ga", 0.3333, 0.6667, 0.5079], ["Ga", 0.3333, 0.1667, 0.5079], ["Ga", 0.5, 0.5, 0.5079], ["Ga", 0.6667, 0.8333, 0.5079], ["Ga", 0.5, 0.0, 0.5079], ["Ga", 0.6667, 0.3333, 0.5079], ["Ga", 0.8333, 0.6667, 0.5079], ["Ga", 0.8333, 0.1667, 0.5079], ["N", 0.1667, 0.6667, 0.4937], ["N", 0.3333, 1.0, 0.4937], ["N", 0.1667, 0.1667, 0.4937], ["N", 0.3333, 0.5, 0.4937], ["N", 0.5, 0.8333, 0.4937], ["N", 0.5, 0.3333, 0.4937], ["N", 0.6667, 0.6667, 0.4937], ["N", 0.8333, 1.0, 0.4937], ["N", 0.6667, 0.1667, 0.4937], ["N", 0.8333, 0.5, 0.4937], ["N", 0.0, 0.8333, 0.4937], ["N", 1.0, 0.3333, 0.4937], ["Ga", 0.1667, 0.6667, 0.4502], ["Ga", 0.3333, 1.0, 0.4502], ["Ga", 0.1667, 0.1667, 0.4502], ["Ga", 0.3333, 0.5, 0.4502], ["Ga", 0.5, 0.8333, 0.4502], ["Ga", 0.5, 0.3333, 0.4502], ["Ga", 0.6667, 0.6667, 0.4502], ["Ga", 0.8333, 1.0, 0.4502], ["Ga", 0.6667, 0.1667, 0.4502], ["Ga", 0.8333, 0.5, 0.4502], ["Ga", 0.0, 0.8333, 0.4502], ["Ga", 1.0, 0.3333, 0.4502], ["N", 0.0, 0.5, 0.436], ["N", 0.1667, 0.8333, 0.436], ["N", 0.0, 0.0, 0.436], ["N", 0.1667, 0.3333, 0.436], ["N", 0.3333, 0.6667, 0.436], ["N", 0.3333, 0.1667, 0.436], ["N", 0.5, 0.5, 0.436], ["N", 0.6667, 0.8333, 0.436], ["N", 0.5, 0.0, 0.436], ["N", 0.6667, 0.3333, 0.436], ["N", 0.8333, 0.6667, 0.436], ["N", 0.8333, 0.1667, 0.436], ["Ga", 0.0, 0.5, 0.3925], ["Ga", 0.1667, 0.8333, 0.3925], ["Ga", 0.0, 0.0, 0.3925], ["Ga", 0.1667, 0.3333, 0.3925], ["Ga", 0.3333, 0.6667, 0.3925], ["Ga", 0.3333, 0.1667, 0.3925], ["Ga", 0.5, 0.5, 0.3925], ["Ga", 0.6667, 0.8333, 0.3925], ["Ga", 0.5, 0.0, 0.3925], ["Ga", 0.6667, 0.3333, 0.3925], ["Ga", 0.8333, 0.6667, 0.3925], ["Ga", 0.8333, 0.1667, 0.3925], ["N", 0.1667, 0.6667, 0.3783], ["N", 0.3333, 1.0, 0.3783], ["N", 0.1667, 0.1667, 0.3783], ["N", 0.3333, 0.5, 0.3783], ["N", 0.5, 0.8333, 0.3783], ["N", 0.5, 0.3333, 0.3783], ["N", 0.6667, 0.6667, 0.3783], ["N", 0.8333, 1.0, 0.3783], ["N", 0.6667, 0.1667, 0.3783], ["N", 0.8333, 0.5, 0.3783], ["N", 0.0, 0.8333, 0.3783], ["N", 1.0, 0.3333, 0.3783], ["H", 0.3333, 1.0, 0.3556], ["H", 0.1667, 0.1667, 0.3556], ["H", 0.3333, 0.5, 0.3556], ["H", 0.5, 0.8333, 0.3556], ["H", 0.6667, 0.6667, 0.3556], ["H", 0.6667, 0.1667, 0.3556], ["H", 0.8333, 0.5, 0.3556], ["H", 0.0, 0.8333, 0.3556], ["H", 1.0, 0.3333, 0.3556], ["Ga", 0.0019, 0.505, 0.0008], ["Ga", 0.1635, 0.8342, 0.9995], ["Ga", 0.0018, 0.0077, 0.9992], ["Ga", 0.1692, 0.3407, 0.9999], ["Ga", 0.3356, 0.6727, 0.0008], ["Ga", 0.3334, 0.1671, 0.0012], ["Ga", 0.5041, 0.5068, 0.0018], ["Ga", 0.671, 0.8421, 0.0016], ["Ga", 0.504, 0.0052, 0.0012], ["Ga", 0.6657, 0.3412, 0.9992], ["Ga", 0.8307, 0.6668, 0.0016], ["Ga", 0.8365, 0.1726, 0.0005], ["N", 0.168, 0.6719, 0.0144], ["N", 0.3324, 0.9999, 0.0141], ["N", 0.1684, 0.172, 0.0139], ["N", 0.3356, 0.5046, 0.0146], ["N", 0.5019, 0.8385, 0.0152], ["N", 0.4991, 0.3364, 0.0144], ["N", 0.6679, 0.673, 0.0153], ["N", 0.8378, 0.0078, 0.0148], ["N", 0.67, 0.1754, 0.0138], ["N", 0.8338, 0.5024, 0.0149], ["N", 0.9988, 0.8378, 0.0135], ["N", 0.0028, 0.3378, 0.0145], ["Ga", 0.1669, 0.6675, 0.0577], ["Ga", 0.333, 0.9995, 0.0577], ["Ga", 0.1666, 0.1673, 0.0575], ["Ga", 0.3333, 0.5003, 0.0579], ["Ga", 0.5001, 0.8338, 0.0581], ["Ga", 0.5003, 0.3336, 0.0579], ["Ga", 0.6669, 0.6676, 0.0584], ["Ga", 0.8344, 0.0012, 0.0579], ["Ga", 0.6675, 0.1683, 0.0575], ["Ga", 0.8333, 0.4998, 0.0579], ["Ga", 0.0002, 0.8343, 0.0574], ["Ga", 0.0005, 0.3338, 0.0578], ["N", 0.0, 0.5, 0.0719], ["N", 0.1667, 0.8333, 0.0719], ["N", 0.0, 0.0, 0.0719], ["N", 0.1667, 0.3333, 0.0719], ["N", 0.3333, 0.6667, 0.0719], ["N", 0.3333, 0.1667, 0.0719], ["N", 0.5, 0.5, 0.0719], ["N", 0.6667, 0.8333, 0.0719], ["N", 0.5, 0.0, 0.0719], ["N", 0.6667, 0.3333, 0.0719], ["N", 0.8333, 0.6667, 0.0719], ["N", 0.8333, 0.1667, 0.0719], ["Ga", 0.0, 0.5, 0.1154], ["Ga", 0.1667, 0.8333, 0.1154], ["Ga", 0.0, 0.0, 0.1154], ["Ga", 0.1667, 0.3333, 0.1154], ["Ga", 0.3333, 0.6667, 0.1154], ["Ga", 0.3333, 0.1667, 0.1154], ["Ga", 0.5, 0.5, 0.1154], ["Ga", 0.6667, 0.8333, 0.1154], ["Ga", 0.5, 0.0, 0.1154], ["Ga", 0.6667, 0.3333, 0.1154], ["Ga", 0.8333, 0.6667, 0.1154], ["Ga", 0.8333, 0.1667, 0.1154], ["N", 0.1667, 0.6667, 0.1296], ["N", 0.3333, 1.0, 0.1296], ["N", 0.1667, 0.1667, 0.1296], ["N", 0.3333, 0.5, 0.1296], ["N", 0.5, 0.8333, 0.1296], ["N", 0.5, 0.3333, 0.1296], ["N", 0.6667, 0.6667, 0.1296], ["N", 0.8333, 1.0, 0.1296], ["N", 0.6667, 0.1667, 0.1296], ["N", 0.8333, 0.5, 0.1296], ["N", 0.0, 0.8333, 0.1296], ["N", 1.0, 0.3333, 0.1296], ["Ga", 0.1667, 0.6667, 0.1731], ["Ga", 0.3333, 1.0, 0.1731], ["Ga", 0.1667, 0.1667, 0.1731], ["Ga", 0.3333, 0.5, 0.1731], ["Ga", 0.5, 0.8333, 0.1731], ["Ga", 0.5, 0.3333, 0.1731], ["Ga", 0.6667, 0.6667, 0.1731], ["Ga", 0.8333, 1.0, 0.1731], ["Ga", 0.6667, 0.1667, 0.1731], ["Ga", 0.8333, 0.5, 0.1731], ["Ga", 0.0, 0.8333, 0.1731], ["Ga", 1.0, 0.3333, 0.1731], ["N", 0.0, 0.5, 0.1873], ["N", 0.1667, 0.8333, 0.1873], ["N", 0.0, 0.0, 0.1873], ["N", 0.1667, 0.3333, 0.1873], ["N", 0.3333, 0.6667, 0.1873], ["N", 0.3333, 0.1667, 0.1873], ["N", 0.5, 0.5, 0.1873], ["N", 0.6667, 0.8333, 0.1873], ["N", 0.5, 0.0, 0.1873], ["N", 0.6667, 0.3333, 0.1873], ["N", 0.8333, 0.6667, 0.1873], ["N", 0.8333, 0.1667, 0.1873], ["Ga", 0.0, 0.5, 0.2308], ["Ga", 0.1667, 0.8333, 0.2308], ["Ga", 0.0, 0.0, 0.2308], ["Ga", 0.1667, 0.3333, 0.2308], ["Ga", 0.3333, 0.6667, 0.2308], ["Ga", 0.3333, 0.1667, 0.2308], ["Ga", 0.5, 0.5, 0.2308], ["Ga", 0.6667, 0.8333, 0.2308], ["Ga", 0.5, 0.0, 0.2308], ["Ga", 0.6667, 0.3333, 0.2308], ["Ga", 0.8333, 0.6667, 0.2308], ["Ga", 0.8333, 0.1667, 0.2308], ["N", 0.1667, 0.6667, 0.245], ["N", 0.3333, 1.0, 0.245], ["N", 0.1667, 0.1667, 0.245], ["N", 0.3333, 0.5, 0.245], ["N", 0.5, 0.8333, 0.245], ["N", 0.5, 0.3333, 0.245], ["N", 0.6667, 0.6667, 0.245], ["N", 0.8333, 1.0, 0.245], ["N", 0.6667, 0.1667, 0.245], ["N", 0.8333, 0.5, 0.245], ["N", 0.0, 0.8333, 0.245], ["N", 1.0, 0.3333, 0.245], ["H", 0.3333, 1.0, 0.2676], ["H", 0.1667, 0.1667, 0.2676], ["H", 0.3333, 0.5, 0.2676], ["H", 0.5, 0.8333, 0.2676], ["H", 0.6667, 0.6667, 0.2676], ["H", 0.6667, 0.1667, 0.2676], ["H", 0.8333, 0.5, 0.2676], ["H", 0.0, 0.8333, 0.2676], ["H", 1.0, 0.3333, 0.2676], ["Lu", 0.3666, 0.1227, 0.8148], ["O", 0.8347, 0.6593, 0.6626], ["O", 0.337, 0.0428, 0.8921], ["O", 0.5002, 0.2558, 0.7166], ["O", 0.5056, 0.8401, 0.909], ["Lu", 0.793, 0.1271, 0.864], ["Lu", 0.95, 0.5111, 0.8717], ["O", 0.8424, 0.1816, 0.9587], ["O", 0.8158, 0.6597, 0.9607], ["O", 0.7742, 0.1322, 0.8101], ["O", 0.1662, 0.9751, 0.8323], ["O", 0.6473, 0.8979, 0.8524], ["Lu", 0.0118, 0.1891, 0.9296], ["O", 0.9782, 0.1389, 0.7739], ["O", 0.5292, 0.5391, 0.7278], ["Ti", 0.6892, 0.5293, 0.9307], ["Lu", 0.1899, 0.1932, 0.7614], ["O", 0.6877, 0.2592, 0.7681], ["O", 0.003, 0.0168, 0.9576], ["O", 0.7154, 0.4227, 0.8527], ["O", 0.8358, 0.0349, 0.9036], ["O", 0.2285, 0.433, 0.8509], ["Ti", 0.3484, 0.416, 0.8739], ["Ti", 0.1289, 0.8419, 0.7405], ["O", 0.4092, 0.2231, 0.7737], ["Lu", 0.4177, 0.0675, 0.684], ["O", 0.3468, 0.8099, 0.8439], ["O", 0.8098, 0.8184, 0.7736], ["O", 0.5187, 0.5161, 0.96], ["O", 0.0964, 0.6699, 0.7271], ["O", 0.5535, 0.1458, 0.8354], ["Lu", 0.3388, 0.9954, 0.9378], ["Lu", 0.4524, 0.7343, 0.8693], ["Lu", 0.369, 0.3433, 0.692], ["O", 0.5504, 0.5396, 0.7888], ["Lu", 0.8287, 0.35, 0.9359], ["O", 0.5131, 0.0237, 0.9604], ["Lu", 0.2034, 0.6917, 0.8049], ["O", 0.2089, 0.2568, 0.9016], ["O", 0.2031, 0.2935, 0.7223], ["Lu", 0.0209, 0.2631, 0.814], ["O", 0.5167, 0.9671, 0.6629], ["Lu", 0.5996, 0.4192, 0.7537], ["O", 0.9097, 0.3357, 0.8461], ["O", 0.6083, 0.9387, 0.7658], ["Lu", 0.9706, 0.833, 0.9372], ["O", 0.3354, 0.1609, 0.9597], ["O", 0.223, 0.2925, 0.8018], ["Lu", 0.7479, 0.3142, 0.8146], ["Lu", 0.797, 0.1397, 0.7571], ["Lu", 0.8117, 0.8583, 0.8754], ["O", 0.5104, 0.5057, 0.6636], ["Lu", 0.986, 0.8349, 0.8044], ["O", 0.3632, 0.5432, 0.9046], ["Lu", 0.3663, 0.4994, 0.8102], ["O", 0.67, 0.3749, 0.9582], ["O", 0.3003, 0.9619, 0.7253], ["O", 0.0501, 0.6776, 0.8387], ["O", 0.7132, 0.6998, 0.9112], ["Lu", 0.5215, 0.6916, 0.9375], ["O", 0.8447, 0.1628, 0.6662], ["Lu", 0.6771, 0.6511, 0.6908], ["Lu", 0.5442, 0.2454, 0.8781], ["Lu", 0.694, 0.9792, 0.6896], ["O", 0.1788, 0.35, 0.9582], ["Lu", 0.5876, 0.7252, 0.7609], ["O", 0.0049, 0.5031, 0.9604], ["Ti", 0.8977, 0.9185, 0.7396], ["O", 0.9953, 0.3643, 0.9078], ["O", 0.8969, 0.0696, 0.7191], ["O", 0.9625, 0.4702, 0.6675], ["Lu", 0.1498, 0.0979, 0.8681], ["O", 0.7841, 0.506, 0.7225], ["O", 0.4062, 0.6954, 0.7947], ["O", 0.6744, 0.8118, 0.6629], ["O", 0.341, 0.6696, 0.9603], ["O", 0.9732, 0.8239, 0.7175], ["O", 0.1515, 0.8434, 0.9576], ["O", 0.9716, 0.0981, 0.8507], ["Lu", 0.0287, 0.2793, 0.6973], ["O", 0.522, 0.397, 0.9071], ["Lu", 0.5478, 0.9432, 0.811], ["O", 0.8207, 0.514, 0.9096], ["Lu", 0.6813, 0.562, 0.8265], ["O", 0.0241, 0.9014, 0.8917], ["O", 0.37, 0.2683, 0.8535], ["Lu", 0.6642, 0.014, 0.9324], ["O", 0.1902, 0.3451, 0.6647], ["O", 0.4997, 0.5656, 0.8509], ["O", 0.1428, 0.6675, 0.8969], ["O", 0.8308, 0.7594, 0.8378], ["O", 0.6332, 0.104, 0.7161], ["Lu", 0.9397, 0.51, 0.7571], ["Lu", 0.4864, 0.0886, 0.7516], ["O", 0.7818, 0.508, 0.791], ["Lu", 0.1711, 0.5465, 0.9302], ["O", 0.6114, 0.2664, 0.6615], ["Lu", 0.1954, 0.838, 0.8683], ["O", 0.3771, 0.9592, 0.7907], ["O", 0.0837, 0.9689, 0.7628], ["O", 0.7143, 0.8198, 0.7215], ["O", 0.1832, 0.8368, 0.6653], ["O", 0.672, 0.863, 0.9614], ["O", 0.6831, 0.1842, 0.9006], ["Lu", 0.3533, 0.3357, 0.9387], ["O", 0.0619, 0.4706, 0.7922], ["Lu", 0.0061, 0.6697, 0.6852], ["Lu", 0.7441, 0.3213, 0.6981], ["O", 0.9179, 0.3377, 0.7286], ["O", 0.3164, 0.1647, 0.6638], ["O", 0.0751, 0.7393, 0.7777]]}, "structure_after_r2scan": {"lattice_angstrom": [[9.567, 5.524, 0.0], [-9.567, 5.524, 0.0], [0.0, 0.0, 45.018]], "sites_fractional": [["Ga", 0.9961, 0.4886, 0.6259], ["Ga", 0.1751, 0.8363, 0.6247], ["Ga", 0.0009, 0.9967, 0.6162], ["Ga", 0.1692, 0.3326, 0.6246], ["Ga", 0.3341, 0.6637, 0.6164], ["Ga", 0.3347, 0.1673, 0.6237], ["Ga", 0.5044, 0.4979, 0.6235], ["Ga", 0.668, 0.8233, 0.6231], ["Ga", 0.5076, 0.9949, 0.6228], ["Ga", 0.6609, 0.3217, 0.6238], ["Ga", 0.8316, 0.6583, 0.6226], ["Ga", 0.8359, 0.1649, 0.6244], ["N", 0.1643, 0.662, 0.61], ["N", 0.3397, 0.0007, 0.6095], ["N", 0.1671, 0.1653, 0.6086], ["N", 0.336, 0.4974, 0.6087], ["N", 0.5034, 0.8269, 0.6077], ["N", 0.4991, 0.3309, 0.6084], ["N", 0.6691, 0.661, 0.6077], ["N", 0.8329, 0.9958, 0.6089], ["N", 0.671, 0.1607, 0.6081], ["N", 0.8321, 0.4907, 0.6096], ["N", 0.0033, 0.8295, 0.6093], ["N", 0.0025, 0.3297, 0.6094], ["Ga", 0.1642, 0.6655, 0.5657], ["Ga", 0.3346, 0.0007, 0.5662], ["Ga", 0.1685, 0.1683, 0.5651], ["Ga", 0.334, 0.4982, 0.5652], ["Ga", 0.5016, 0.8341, 0.5646], ["Ga", 0.5005, 0.3333, 0.5658], ["Ga", 0.6667, 0.6656, 0.5653], ["Ga", 0.8318, 0.0003, 0.5652], ["Ga", 0.6676, 0.1666, 0.5657], ["Ga", 0.8327, 0.4976, 0.5664], ["Ga", 0.0002, 0.8312, 0.5653], ["Ga", 0.0, 0.3331, 0.5664], ["N", 0.0, 0.5, 0.5513], ["N", 0.1667, 0.8333, 0.5513], ["N", 0.0, 0.0, 0.5513], ["N", 0.1667, 0.3333, 0.5513], ["N", 0.3333, 0.6667, 0.5513], ["N", 0.3333, 0.1667, 0.5513], ["N", 0.5, 0.5, 0.5513], ["N", 0.6667, 0.8333, 0.5513], ["N", 0.5, 0.0, 0.5513], ["N", 0.6667, 0.3333, 0.5513], ["N", 0.8333, 0.6667, 0.5513], ["N", 0.8333, 0.1667, 0.5513], ["Ga", 0.0, 0.5, 0.5079], ["Ga", 0.1667, 0.8333, 0.5079], ["Ga", 0.0, 0.0, 0.5079], ["Ga", 0.1667, 0.3333, 0.5079], ["Ga", 0.3333, 0.6667, 0.5079], ["Ga", 0.3333, 0.1667, 0.5079], ["Ga", 0.5, 0.5, 0.5079], ["Ga", 0.6667, 0.8333, 0.5079], ["Ga", 0.5, 0.0, 0.5079], ["Ga", 0.6667, 0.3333, 0.5079], ["Ga", 0.8333, 0.6667, 0.5079], ["Ga", 0.8333, 0.1667, 0.5079], ["N", 0.1667, 0.6667, 0.4937], ["N", 0.3333, 1.0, 0.4937], ["N", 0.1667, 0.1667, 0.4937], ["N", 0.3333, 0.5, 0.4937], ["N", 0.5, 0.8333, 0.4937], ["N", 0.5, 0.3333, 0.4937], ["N", 0.6667, 0.6667, 0.4937], ["N", 0.8333, 1.0, 0.4937], ["N", 0.6667, 0.1667, 0.4937], ["N", 0.8333, 0.5, 0.4937], ["N", 0.0, 0.8333, 0.4937], ["N", 1.0, 0.3333, 0.4937], ["Ga", 0.1667, 0.6667, 0.4502], ["Ga", 0.3333, 1.0, 0.4502], ["Ga", 0.1667, 0.1667, 0.4502], ["Ga", 0.3333, 0.5, 0.4502], ["Ga", 0.5, 0.8333, 0.4502], ["Ga", 0.5, 0.3333, 0.4502], ["Ga", 0.6667, 0.6667, 0.4502], ["Ga", 0.8333, 1.0, 0.4502], ["Ga", 0.6667, 0.1667, 0.4502], ["Ga", 0.8333, 0.5, 0.4502], ["Ga", 0.0, 0.8333, 0.4502], ["Ga", 1.0, 0.3333, 0.4502], ["N", 0.0, 0.5, 0.436], ["N", 0.1667, 0.8333, 0.436], ["N", 0.0, 0.0, 0.436], ["N", 0.1667, 0.3333, 0.436], ["N", 0.3333, 0.6667, 0.436], ["N", 0.3333, 0.1667, 0.436], ["N", 0.5, 0.5, 0.436], ["N", 0.6667, 0.8333, 0.436], ["N", 0.5, 0.0, 0.436], ["N", 0.6667, 0.3333, 0.436], ["N", 0.8333, 0.6667, 0.436], ["N", 0.8333, 0.1667, 0.436], ["Ga", 0.0, 0.5, 0.3925], ["Ga", 0.1667, 0.8333, 0.3925], ["Ga", 0.0, 0.0, 0.3925], ["Ga", 0.1667, 0.3333, 0.3925], ["Ga", 0.3333, 0.6667, 0.3925], ["Ga", 0.3333, 0.1667, 0.3925], ["Ga", 0.5, 0.5, 0.3925], ["Ga", 0.6667, 0.8333, 0.3925], ["Ga", 0.5, 0.0, 0.3925], ["Ga", 0.6667, 0.3333, 0.3925], ["Ga", 0.8333, 0.6667, 0.3925], ["Ga", 0.8333, 0.1667, 0.3925], ["N", 0.1667, 0.6667, 0.3783], ["N", 0.3333, 1.0, 0.3783], ["N", 0.1667, 0.1667, 0.3783], ["N", 0.3333, 0.5, 0.3783], ["N", 0.5, 0.8333, 0.3783], ["N", 0.5, 0.3333, 0.3783], ["N", 0.6667, 0.6667, 0.3783], ["N", 0.8333, 1.0, 0.3783], ["N", 0.6667, 0.1667, 0.3783], ["N", 0.8333, 0.5, 0.3783], ["N", 0.0, 0.8333, 0.3783], ["N", 1.0, 0.3333, 0.3783], ["H", 0.3333, 1.0, 0.3556], ["H", 0.1667, 0.1667, 0.3556], ["H", 0.3333, 0.5, 0.3556], ["H", 0.5, 0.8333, 0.3556], ["H", 0.6667, 0.6667, 0.3556], ["H", 0.6667, 0.1667, 0.3556], ["H", 0.8333, 0.5, 0.3556], ["H", 0.0, 0.8333, 0.3556], ["H", 1.0, 0.3333, 0.3556], ["Ga", 0.9986, 0.5043, 0.0006], ["Ga", 0.1612, 0.8336, 0.9997], ["Ga", 0.999, 0.0071, 0.9988], ["Ga", 0.166, 0.34, 1.0], ["Ga", 0.3319, 0.6713, 0.001], ["Ga", 0.3308, 0.166, 0.0011], ["Ga", 0.5006, 0.5057, 0.0019], ["Ga", 0.6677, 0.8414, 0.0013], ["Ga", 0.5012, 0.0048, 0.0014], ["Ga", 0.663, 0.341, 0.9994], ["Ga", 0.8275, 0.6666, 0.0013], ["Ga", 0.8332, 0.1724, 0.0004], ["N", 0.1647, 0.671, 0.0146], ["N", 0.3299, 0.9993, 0.0144], ["N", 0.1658, 0.1711, 0.0139], ["N", 0.3327, 0.5037, 0.0148], ["N", 0.4989, 0.8378, 0.0153], ["N", 0.4963, 0.3354, 0.0146], ["N", 0.6649, 0.6724, 0.0153], ["N", 0.8351, 0.0073, 0.0146], ["N", 0.6674, 0.1751, 0.014], ["N", 0.8312, 0.5027, 0.0149], ["N", 0.9963, 0.8375, 0.0135], ["N", 0.9999, 0.3374, 0.0146], ["Ga", 0.1664, 0.6674, 0.0577], ["Ga", 0.3327, 0.9994, 0.0577], ["Ga", 0.1662, 0.1672, 0.0573], ["Ga", 0.3329, 0.5002, 0.0578], ["Ga", 0.4997, 0.8337, 0.058], ["Ga", 0.4999, 0.3335, 0.0578], ["Ga", 0.6666, 0.6676, 0.0582], ["Ga", 0.8341, 0.0011, 0.0577], ["Ga", 0.6672, 0.1683, 0.0575], ["Ga", 0.8331, 0.5, 0.0578], ["Ga", 0.9997, 0.8342, 0.0572], ["Ga", 0.0002, 0.3337, 0.0576], ["N", 0.0, 0.5, 0.0719], ["N", 0.1667, 0.8333, 0.0719], ["N", 0.0, 0.0, 0.0719], ["N", 0.1667, 0.3333, 0.0719], ["N", 0.3333, 0.6667, 0.0719], ["N", 0.3333, 0.1667, 0.0719], ["N", 0.5, 0.5, 0.0719], ["N", 0.6667, 0.8333, 0.0719], ["N", 0.5, 0.0, 0.0719], ["N", 0.6667, 0.3333, 0.0719], ["N", 0.8333, 0.6667, 0.0719], ["N", 0.8333, 0.1667, 0.0719], ["Ga", 0.0, 0.5, 0.1154], ["Ga", 0.1667, 0.8333, 0.1154], ["Ga", 0.0, 0.0, 0.1154], ["Ga", 0.1667, 0.3333, 0.1154], ["Ga", 0.3333, 0.6667, 0.1154], ["Ga", 0.3333, 0.1667, 0.1154], ["Ga", 0.5, 0.5, 0.1154], ["Ga", 0.6667, 0.8333, 0.1154], ["Ga", 0.5, 0.0, 0.1154], ["Ga", 0.6667, 0.3333, 0.1154], ["Ga", 0.8333, 0.6667, 0.1154], ["Ga", 0.8333, 0.1667, 0.1154], ["N", 0.1667, 0.6667, 0.1296], ["N", 0.3333, 1.0, 0.1296], ["N", 0.1667, 0.1667, 0.1296], ["N", 0.3333, 0.5, 0.1296], ["N", 0.5, 0.8333, 0.1296], ["N", 0.5, 0.3333, 0.1296], ["N", 0.6667, 0.6667, 0.1296], ["N", 0.8333, 1.0, 0.1296], ["N", 0.6667, 0.1667, 0.1296], ["N", 0.8333, 0.5, 0.1296], ["N", 0.0, 0.8333, 0.1296], ["N", 1.0, 0.3333, 0.1296], ["Ga", 0.1667, 0.6667, 0.1731], ["Ga", 0.3333, 1.0, 0.1731], ["Ga", 0.1667, 0.1667, 0.1731], ["Ga", 0.3333, 0.5, 0.1731], ["Ga", 0.5, 0.8333, 0.1731], ["Ga", 0.5, 0.3333, 0.1731], ["Ga", 0.6667, 0.6667, 0.1731], ["Ga", 0.8333, 1.0, 0.1731], ["Ga", 0.6667, 0.1667, 0.1731], ["Ga", 0.8333, 0.5, 0.1731], ["Ga", 0.0, 0.8333, 0.1731], ["Ga", 1.0, 0.3333, 0.1731], ["N", 0.0, 0.5, 0.1873], ["N", 0.1667, 0.8333, 0.1873], ["N", 0.0, 0.0, 0.1873], ["N", 0.1667, 0.3333, 0.1873], ["N", 0.3333, 0.6667, 0.1873], ["N", 0.3333, 0.1667, 0.1873], ["N", 0.5, 0.5, 0.1873], ["N", 0.6667, 0.8333, 0.1873], ["N", 0.5, 0.0, 0.1873], ["N", 0.6667, 0.3333, 0.1873], ["N", 0.8333, 0.6667, 0.1873], ["N", 0.8333, 0.1667, 0.1873], ["Ga", 0.0, 0.5, 0.2308], ["Ga", 0.1667, 0.8333, 0.2308], ["Ga", 0.0, 0.0, 0.2308], ["Ga", 0.1667, 0.3333, 0.2308], ["Ga", 0.3333, 0.6667, 0.2308], ["Ga", 0.3333, 0.1667, 0.2308], ["Ga", 0.5, 0.5, 0.2308], ["Ga", 0.6667, 0.8333, 0.2308], ["Ga", 0.5, 0.0, 0.2308], ["Ga", 0.6667, 0.3333, 0.2308], ["Ga", 0.8333, 0.6667, 0.2308], ["Ga", 0.8333, 0.1667, 0.2308], ["N", 0.1667, 0.6667, 0.245], ["N", 0.3333, 1.0, 0.245], ["N", 0.1667, 0.1667, 0.245], ["N", 0.3333, 0.5, 0.245], ["N", 0.5, 0.8333, 0.245], ["N", 0.5, 0.3333, 0.245], ["N", 0.6667, 0.6667, 0.245], ["N", 0.8333, 1.0, 0.245], ["N", 0.6667, 0.1667, 0.245], ["N", 0.8333, 0.5, 0.245], ["N", 0.0, 0.8333, 0.245], ["N", 1.0, 0.3333, 0.245], ["H", 0.3333, 1.0, 0.2676], ["H", 0.1667, 0.1667, 0.2676], ["H", 0.3333, 0.5, 0.2676], ["H", 0.5, 0.8333, 0.2676], ["H", 0.6667, 0.6667, 0.2676], ["H", 0.6667, 0.1667, 0.2676], ["H", 0.8333, 0.5, 0.2676], ["H", 0.0, 0.8333, 0.2676], ["H", 1.0, 0.3333, 0.2676], ["Lu", 0.3476, 0.129, 0.8143], ["O", 0.8341, 0.6504, 0.6627], ["O", 0.3244, 0.043, 0.8922], ["O", 0.4904, 0.2534, 0.7164], ["O", 0.4896, 0.839, 0.9102], ["Lu", 0.7846, 0.1258, 0.8636], ["Lu", 0.9377, 0.5115, 0.8715], ["O", 0.8341, 0.1808, 0.9587], ["O", 0.8091, 0.6627, 0.9607], ["O", 0.7556, 0.1295, 0.8107], ["O", 0.1496, 0.9764, 0.8321], ["O", 0.6339, 0.8974, 0.8535], ["Lu", 0.0028, 0.1884, 0.9297], ["O", 0.9726, 0.1584, 0.7754], ["O", 0.5154, 0.5374, 0.7272], ["Ti", 0.679, 0.5267, 0.931], ["Lu", 0.1733, 0.1995, 0.7608], ["O", 0.6768, 0.2613, 0.7667], ["O", 0.9973, 0.0142, 0.9573], ["O", 0.7023, 0.4232, 0.8531], ["O", 0.8275, 0.0328, 0.9035], ["O", 0.2129, 0.4327, 0.8507], ["Ti", 0.3327, 0.4152, 0.8737], ["Ti", 0.112, 0.8425, 0.7407], ["O", 0.3949, 0.2232, 0.7724], ["Lu", 0.4027, 0.0523, 0.6842], ["O", 0.3348, 0.811, 0.8443], ["O", 0.796, 0.8258, 0.7727], ["O", 0.5085, 0.5126, 0.9603], ["O", 0.0829, 0.669, 0.7279], ["O", 0.5338, 0.1481, 0.8345], ["Lu", 0.334, 0.9914, 0.9373], ["Lu", 0.4383, 0.7348, 0.8701], ["Lu", 0.3615, 0.3448, 0.6925], ["O", 0.5383, 0.5465, 0.7888], ["Lu", 0.8194, 0.349, 0.9354], ["O", 0.508, 0.0246, 0.9609], ["Lu", 0.1916, 0.7015, 0.8046], ["O", 0.1974, 0.2562, 0.902], ["O", 0.1921, 0.3031, 0.7218], ["Lu", 0.0184, 0.2762, 0.8152], ["O", 0.5092, 0.9599, 0.6622], ["Lu", 0.5829, 0.4207, 0.7552], ["O", 0.8952, 0.3366, 0.8458], ["O", 0.5917, 0.9409, 0.7662], ["Lu", 0.968, 0.8299, 0.9372], ["O", 0.3293, 0.1566, 0.9597], ["O", 0.2197, 0.2957, 0.802], ["Lu", 0.7297, 0.312, 0.8148], ["Lu", 0.7848, 0.138, 0.7582], ["Lu", 0.7952, 0.8509, 0.8767], ["O", 0.5107, 0.5037, 0.6638], ["Lu", 0.9693, 0.8465, 0.8037], ["O", 0.3509, 0.5428, 0.9048], ["Lu", 0.3542, 0.5068, 0.8104], ["O", 0.6645, 0.3754, 0.9588], ["O", 0.2845, 0.9581, 0.7255], ["O", 0.0387, 0.6765, 0.8393], ["O", 0.6952, 0.6934, 0.9111], ["Lu", 0.511, 0.6879, 0.9376], ["O", 0.8466, 0.156, 0.665], ["Lu", 0.6771, 0.6466, 0.6922], ["Lu", 0.5303, 0.2426, 0.8781], ["Lu", 0.6887, 0.9782, 0.689], ["O", 0.1708, 0.3457, 0.9585], ["Lu", 0.5728, 0.7292, 0.7605], ["O", 0.997, 0.5014, 0.9603], ["Ti", 0.8839, 0.9164, 0.7375], ["O", 0.987, 0.3642, 0.9078], ["O", 0.8889, 0.0724, 0.7197], ["O", 0.9912, 0.4784, 0.667], ["Lu", 0.1344, 0.0969, 0.8685], ["O", 0.7669, 0.5115, 0.7234], ["O", 0.3948, 0.7026, 0.7945], ["O", 0.6788, 0.8119, 0.6627], ["O", 0.3306, 0.665, 0.9607], ["O", 0.961, 0.8232, 0.7158], ["O", 0.1483, 0.8422, 0.958], ["O", 0.9643, 0.1058, 0.8501], ["Lu", 0.02, 0.2923, 0.6959], ["O", 0.515, 0.3932, 0.9079], ["Lu", 0.5315, 0.9439, 0.812], ["O", 0.8138, 0.5164, 0.91], ["Lu", 0.668, 0.5635, 0.8271], ["O", 0.0098, 0.8976, 0.8915], ["O", 0.3554, 0.2676, 0.8543], ["Lu", 0.6556, 0.0122, 0.932], ["O", 0.1884, 0.3447, 0.6643], ["O", 0.4857, 0.5668, 0.8511], ["O", 0.1326, 0.672, 0.8978], ["O", 0.8163, 0.7629, 0.8373], ["O", 0.6093, 0.0899, 0.7155], ["Lu", 0.9241, 0.5104, 0.7576], ["Lu", 0.4705, 0.083, 0.7523], ["O", 0.7632, 0.5057, 0.7913], ["Lu", 0.1623, 0.5468, 0.9297], ["O", 0.6159, 0.2644, 0.6616], ["Lu", 0.1817, 0.8386, 0.8684], ["O", 0.3569, 0.9574, 0.7914], ["O", 0.0678, 0.9745, 0.7612], ["O", 0.6989, 0.8191, 0.7206], ["O", 0.1866, 0.8397, 0.665], ["O", 0.6623, 0.8607, 0.9613], ["O", 0.6717, 0.1829, 0.9008], ["Lu", 0.3442, 0.33, 0.9387], ["O", 0.0587, 0.4808, 0.7919], ["Lu", 0.0103, 0.667, 0.6847], ["Lu", 0.7105, 0.3122, 0.7028], ["O", 0.8989, 0.338, 0.7279], ["O", 0.3155, 0.1639, 0.6639], ["O", 0.0534, 0.7424, 0.7779]]}, "definitions": "The barrier for holes is the channel's valence edge less the insulator's, and that for electrons is the insulator's conduction edge less the channel's. By our own rule, the glass's valence edge passes over one filled level for every 20 anions, which in oxides usually puts it 0.2 to 0.7 eV under the highest, and with nitrogen can put it further. Its conduction edge passes over up to as many empty levels that are spread over fewer than ten atoms.", "run_times": ["r²SCAN and HSE06 on the channel's crystal (4 atoms): 11 s on 16 vCPUs (Intel Xeon).", "melt, quench and vibrations of the glass with PET-MAD, 6 runs (102 atoms): 1,221 to 1,552 s each on 4 vCPUs (AMD EPYC, Intel Xeon).", "r²SCAN relaxation of the glass in the DFT code, 6 runs (102 atoms): 172 to 1,055 s each on 16 vCPUs (AMD EPYC, Intel Xeon).", "levels of the glass in the DFT code, once with HSE06 and twice with dielectric-dependent PBE0, 6 runs (102 atoms): 502 to 1,461 s each on 16 vCPUs (AMD EPYC, Intel Xeon).", "melt and quench of the insulator on the channel with PET-MAD, 10 runs (279 atoms): 645 to 2,019 s each on 16 vCPUs (AMD EPYC, Intel Xeon).", "r²SCAN relaxation of the stack in the DFT code, 10 runs (369 atoms): 510 to 1,086 s each on 16 vCPUs (AMD EPYC, Intel Xeon)."]}